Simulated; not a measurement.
{"step": "SiF2I2* → SiFI2* + F*", "face": "tetragonal MoSi₂(110)", "about": "Part of a network of reactions for the thermal atomic layer deposition of MoSi2 on itself. The slab was cut from the crystal at rev-vdW-DF2's lattice (a = 3.215, c = 7.867 Å), and is 6.8 Å thick, with its lowest 50% of atoms held and Mo and Si outermost. In rev-vdW-DF2 its surface energy is 8% above that of the lowest face that was tried, (112), at chemical potentials midway between those of the film's equilibria with its two neighbouring solids. In rev-vdW-DF2's tests of this slab with Cl, CO and an adatom, a finer k-mesh than the energies' moved an energy of adsorption by up to 0.005 eV (0.2%), a wider cell (where the site was the same) by 0.007 eV (0.3%), and more held layers by 0.04 eV (2.1%), where the percentages are of those energies' mean size. The film is taken to be this form of the crystal, though it may grow in another, or be amorphous.", "method": "Plane-wave PAW DFT in our DFT code. rev-vdW-DF2 made the structures and vibrations, from starts that learned potentials proposed, and r²SCAN+rVV10, optB88-vdW and RPBE are single points on those structures. optB88-vdW is close kin to rev-vdW-DF2, so their agreement shows little, and RPBE has no dispersion, so it binds large fragments too weakly. A star marks what is adsorbed. Each fragment is alone in its cell on a clean face, where a film that grows is crowded and rough. Energies are electronic, with no zero-point energy unless they say so. The slab is Mo28Si56, with its lowest 42 atoms held, in a cell of 1.25 nm² by 25 Å, with a dipole correction. Its k-mesh is 2×2 shifted for structures and 3×3 for energies, which are extrapolated from a Gaussian smearing of 0.2 eV. Each energy had a search for lower electronic states. rev-vdW-DF2's also tested for a magnet, and the other methods have spin only where it found one. Wavenumbers are with the slab held still, so by the reduced mass the stretch of a bond to one of its atoms is too low, by up to about half where that atom is much the lighter. Reactants and products are each at their lowest found, and apart, from runs that aren't among those timed here. For a metal complex that any cycle doses, a whole silane, H2, O2, O3 and N2O, that is only among the forms in which it lands from the gas. Free molecules and solids were relaxed in rev-vdW-DF2 too, in cells and meshes of their own, and each method has one cutoff for them and the slab. Atoms count as bonded within 1.22 times the sum of their covalent radii plus 0.1 Å, and hollows of different stacking aren't told apart.", "search": "The learned potential PET-MAD began 18 scans and 40 guesses with the bonds half made, and refined the lowest, which it also tried at 24 other places. Another learned potential climbed from 32 copies of the lowest tops. DFT tried 2 of the lowest paths, and a lower one may exist. Moves between sites and conformers are taken to be faster than the step. One calculator jumped between all these structures, which is the likely cause of any warning on its trajectory's energy.", "known_errors": ["Against 15 barriers of small molecules on Ru, Rh, Ir and NiAl, derived from measurements (three are those of functionals that match molecular beams, one of them RPBE), the mean absolute error was 0.41 eV (46% of the mean size) in rev-vdW-DF2, 0.50 (55%) in r²SCAN+rVV10, 0.35 (39%) in optB88-vdW and 0.16 (18%) in RPBE. On average rev-vdW-DF2 put the 7 from the gas 0.56 eV (77%) too low, the 5 splittings on the surface 0.29 eV (31%) too low and the 3 recombinations 0.28 eV (22%) too high. In rev-vdW-DF2, 29 differences between them of over 0.2 eV (0.87 on average) were 58% off, and 86% had the right sign. So rev-vdW-DF2 missed our pass mark (0.2 eV and 25%, with differences under 50% off and 85% right in sign). RPBE met it. Trends between faces are barely tested. No measured case had a halogen, a precursor or a large ligand, or was on Mo or a silicide.", "A random 162 steps were searched again on PET-MAD alone, about three times as hard and from another seed. In rev-vdW-DF2 its top was over 0.1 eV lower (about 14% of a typical barrier) in 24, and that much higher in 11. Only 10 of the lower ones were converged saddles that lead to the products, and those were at most 0.5 eV lower.", "As a test of the program alone, VASP made r²SCAN+rVV10 single points on the same structures for 1099 steps of smaller fragments without spin. Its barriers differed from our DFT code's by a mean 0.004 eV (0.6% of their mean size), and by at most 0.03."], "outcome": "The top is a saddle that was converged on DFT's forces, with a negative curvature along its mode. DFT relaxations from its two sides gave the structures before and after it. Those could stop at 0.05 eV/Å, so either may be a shelf and no true minimum.", "top_above_the_reactants_eV": {"rev-vdW-DF2": 0.75, "r²SCAN+rVV10": 0.86, "optB88-vdW": 0.79, "RPBE": 0.71, "range": "0.15 eV, 19% of their mean size (0.11 eV without RPBE)"}, "top_above_the_free_molecule_eV": {"rev-vdW-DF2": -1.42, "r²SCAN+rVV10": -1.24, "optB88-vdW": -1.4, "RPBE": -0.04, "range": "1.38 eV, 135% of their mean size (0.18 eV without RPBE)", "signs": "agree"}, "reaction_energy_eV": {"rev-vdW-DF2": -0.37, "r²SCAN+rVV10": -0.25, "optB88-vdW": -0.31, "RPBE": -0.38, "range": "0.13 eV, 40% of their mean size (0.12 eV without RPBE)", "signs": "agree"}, "rates": {"about": "By transition-state theory, at kT/h over the highest in free energy of the top and the two sides, with no tunnelling, diffusion or count of equivalent paths. Where two fragments meet, a constant is per site, and is to be multiplied by both coverages. The adsorbate's atoms vibrate harmonically on a rigid slab, with imaginary modes and those under 50 cm⁻¹ raised to that, which understates the entropy of what is loosely bound.", "°C": [200, 300, 400], "forward": {"rev-vdW-DF2_zero_point_change_to_the_top_eV": -0.02, "rev-vdW-DF2_prefactor_over_the_top_at_300_°C_per_s": "2.9e+12", "log10_rate_constant_per_s": {"rev-vdW-DF2": [4.6, 6.0, 7.0], "r²SCAN+rVV10": [3.4, 5.0, 6.1], "optB88-vdW": [4.2, 5.7, 6.7], "RPBE": [5.0, 6.4, 7.3], "range": [1.6, 1.4, 1.2], "range_without_RPBE": [1.2, 1.0, 0.9]}}, "backward": {"rev-vdW-DF2_zero_point_change_to_the_top_eV": 0.0, "rev-vdW-DF2_prefactor_over_the_top_at_300_°C_per_s": "1.7e+12", "log10_rate_constant_per_s": {"rev-vdW-DF2": [0.3, 2.3, 3.8], "r²SCAN+rVV10": [0.3, 2.4, 3.8], "optB88-vdW": [0.5, 2.5, 4.0], "RPBE": [0.6, 2.6, 4.1], "range": [0.3, 0.3, 0.3], "range_without_RPBE": [0.2, 0.2, 0.2]}}, "from_the_gas": {"about": "Of an ideal gas that is trapped at every collision, and then either leaves or takes this step, on 15 sites a nm².", "collisions_per_site_and_s_at_10_Pa": [4500.0, 4100.0, 3800.0], "log10_chance_per_collision": {"rev-vdW-DF2": [0.0, 0.0, 0.0], "r²SCAN+rVV10": [0.0, 0.0, 0.0], "optB88-vdW": [0.0, 0.0, 0.0], "RPBE": [-4.6, -4.5, -4.4], "range": [4.6, 4.5, 4.4], "range_without_RPBE": [0.0, 0.0, 0.0]}}}, "in_rev-vdW-DF2": {"apart": {"SiF2I2*": "Si to 1 Si; F to 1 Mo; I to 1 Mo (×2)", "F*": "F to 1 Mo", "SiFI2*": "Si to 1 Mo and 1 Si; I to 1 Mo (×2)"}, "along_the_path": {"before": {"eV_against_the_top_on_the_structures_mesh": -0.8, "parting_Si2–F3_Å": 1.71, "bonded": "Si to 1 Si; F to 1 Mo; I to 1 Mo (×2)"}, "top": {"eV_against_the_top_on_the_structures_mesh": 0.0, "parting_Si2–F3_Å": 3.32, "bonded": "Si to 1 Mo and 1 Si; F to 1 Mo; I to 1 Mo (×2)"}, "after": {"eV_against_the_top_on_the_structures_mesh": -0.05, "parting_Si2–F3_Å": 3.44, "bonded": "Si to 1 Mo and 1 Si; F to 1 Mo; I to 1 Mo (×2)"}}, "at_the_top": {"bonds_to_the_slab_Å": {"Si2–Si(s)": [2.33], "Si2–Mo(s)": [2.95], "F3–Mo(s)": [1.94], "I4–Mo(s)": [3.0], "I5–Mo(s)": [2.91]}, "own_bonds_Å": {"F1–Si2": 1.61, "Si2–I4": 2.64, "Si2–I5": 2.65}, "bader_charge_e": -1.02, "bader_charges_e": {"F1": -0.85, "Si2": 1.15, "F3": -0.65, "I4": -0.35, "I5": -0.32}, "work_function_eV": {"clean": 4.45, "with_it": 4.86}, "d_band_centre_of_the_bonded_atoms_when_clean_eV": -0.11, "largest_move_of_a_slab_atom_Å": 0.17, "wavenumbers_cm-1": "28i 32 41 61 81 91 108 118 132 150 188 267 305 499 830", "structure_Å": "F1 0.00 0.00 3.42; Si2 -0.54 -0.96 2.25; F3 2.08 1.05 1.99; I4 -3.08 -0.73 2.92; I5 0.41 -3.39 2.76; Si(s) 0.27 -1.02 0.06; Mo(s) -2.41 -0.54 0.00; Mo(s) 1.96 0.98 0.06; Mo(s) 1.05 -3.53 -0.08"}}, "run_times": ["a search for a fragment's poses with the learned potential PET-MAD (89 atoms): 1,762 s on 16 vCPUs (Intel Xeon).", "a search for a step's saddles with the learned potential PET-MAD (89 atoms): 1,494 s on 16 vCPUs (AMD EPYC).", "rev-vdW-DF2 search for a saddle and its ends in our DFT code, with the learned potential PET-MAD choosing the steps (89 atoms): 6,151 s on 16 vCPUs (Intel Xeon).", "rev-vdW-DF2 relaxation of a slab in our DFT code (84 atoms): 23 s on 16 vCPUs (AMD EPYC).", "rev-vdW-DF2 single point on a slab in our DFT code, with a search for lower electronic states, 3 runs (84 to 89 atoms): 23 to 313 s each on 16 vCPUs (AMD EPYC, Intel Xeon).", "r²SCAN+rVV10 single point on a slab in our DFT code, with a search for lower electronic states, 2 runs (84 to 89 atoms): 89 to 116 s each on 16 vCPUs (AMD EPYC).", "optB88-vdW single point on a slab in our DFT code, with a search for lower electronic states, 2 runs (84 to 89 atoms): 34 to 93 s each on 16 vCPUs (AMD EPYC).", "RPBE single point on a slab in our DFT code, with a search for lower electronic states, 2 runs (84 to 89 atoms): 37 to 85 s each on 16 vCPUs (AMD EPYC, Intel Xeon).", "searches for saddles and their ends with a learned potential, and not DFT (89 atoms): 9 s on one shared H100.", "rev-vdW-DF2 force constants of an adsorbate by finite differences in our DFT code (89 atoms): 349 s on 16 vCPUs (AMD EPYC)."]}